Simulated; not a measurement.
{"formula": "K4Ba2SnP4", "space_group": "Cc", "property": "electric field gradients and quadrupole couplings", "method": {"name": "r²SCAN+rVV10", "program": "dft", "known_error": "In our tests on 74 crystals, 83 quadrupole couplings of various elements lay typically 10% from the measured ones, and within 25% four times in five, though small ones can be far off."}, "notes": ["The gradients are for atoms at rest. Vzz is the tensor's principal value of largest size. A coupling is the size of eQVzz/h, for the isotope's tabulated quadrupole moment Q (Stone, IAEA, INDC(NDS)-0833, 2021). A site's number counts its element's sites in the structure's order.", "Spin–orbit coupling is left out, which can move the gradients at and beside Sn. In our tests it moved some heavy elements' by next to nothing, and Bi's in Bi₂Se₃ by over half."], "caution": "Some of these results are doubtful; see the notes after them.", "structure": {"cell": {"a": 10.289, "b": 17.742, "c": 7.79, "beta": 91.97}, "sites": [["K", "4a", 0, 0.0713, 0], ["K", "4a", 0.0809, 0.2362, 0.7033], ["K", "4a", 0.0893, 0.4275, 0.5467], ["K", "4a", 0.2971, 0.3547, 0.0216], ["Ba", "4a", 0.2877, 0.0269, 0.6988], ["Ba", "4a", 0.4996, 0.2371, 0.7072], ["Sn", "4a", 0.2962, 0.1666, 0.3184], ["P", "4a", 0.0886, 0.097, 0.4061], ["P", "4a", 0.2891, 0.3017, 0.421], ["P", "4a", 0.298, 0.16, 0.9888], ["P", "4a", 0.4953, 0.0958, 0.4403]], "relaxed_in": "r²SCAN+rVV10", "starting_structure": "a calculated one from the Materials Project"}, "values": {"sites": {"K1": {"Vzz_1e21_V_per_m2": 2.35, "asymmetry": 0.9, "Vzz_axis": "at 82° to its shortest bond (to P)", "isotope": "39K", "quadrupole_coupling_size_MHz": 3.42, "highest_NQR_line_MHz": 1.93}, "K2": {"Vzz_1e21_V_per_m2": -1.53, "asymmetry": 0.17, "Vzz_axis": "at 31° to its shortest bond (to P)", "isotope": "39K", "quadrupole_coupling_size_MHz": 2.23, "highest_NQR_line_MHz": 1.12}, "K3": {"Vzz_1e21_V_per_m2": 2.02, "asymmetry": 0.61, "Vzz_axis": "towards a neighbouring P", "isotope": "39K", "quadrupole_coupling_size_MHz": 2.94, "highest_NQR_line_MHz": 1.56}, "K4": {"Vzz_1e21_V_per_m2": 2.13, "asymmetry": 0.5, "Vzz_axis": "at 85° to its shortest bond (to P)", "isotope": "39K", "quadrupole_coupling_size_MHz": 3.11, "highest_NQR_line_MHz": 1.62}, "Ba1": {"Vzz_1e21_V_per_m2": -6.85, "asymmetry": 0.6, "isotope": "137Ba", "quadrupole_coupling_size_MHz": 39.1, "highest_NQR_line_MHz": 20.7}, "Ba2": {"Vzz_1e21_V_per_m2": 9.06, "asymmetry": 0.86, "isotope": "137Ba", "quadrupole_coupling_size_MHz": 51.7, "highest_NQR_line_MHz": 28.8}, "Sn": {"Vzz_1e21_V_per_m2": -3.45, "asymmetry": 0.76}, "P1": {"Vzz_1e21_V_per_m2": 8.7, "asymmetry": 0.14}, "P2": {"Vzz_1e21_V_per_m2": 9.05, "asymmetry": 0.14}, "P3": {"Vzz_1e21_V_per_m2": 7.12, "asymmetry": 0.13}, "P4": {"Vzz_1e21_V_per_m2": 8.97, "asymmetry": 0.04}}}, "ground_state": {"method": "r²SCAN+rVV10", "program": "dft", "energy_above_hull_meV_per_atom": 0, "magnetic_order": "none"}, "notes_on_the_results": {"notes": ["Where the asymmetry is near 1, Vzz's sign and axis say little.", "The remaining notes are on the crystal's structure and ground state.", "At its size, the gap in r²SCAN+rVV10 is typically 20 to 40% too narrow, by our tests, and can be under half the real one."]}, "run_times": {"this_property": ["r²SCAN+rVV10 single point with electric field gradients (22 atoms, 64 k-points): 36 s on 16 vCPUs (Intel Xeon)."]}}